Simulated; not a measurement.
{"material": "amorphous Al₀.₉B₀.₁O₁.₅ on Si", "family": "amorphous insulators on silicon, germanium and other cubic channels", "design": {"channel": "Si", "host": "Al", "guest": "B", "share": 0.1, "nitrogen": 0}, "what": "one cell of amorphous Al₀.₉B₀.₁O₁.₅", "formula": "Al45B5O75", "method": "Quenched from the melt with the learned potential PET-MAD, which also gave the vibrations, and relaxed with its cell in r²SCAN (our DFT code). The gap with vibrations is from one snapshot, so its difference from the gap at rest is noisy. A gap is at Γ. It passes over one filled level for every 20 anions, and up to as many empty ones that are spread over fewer than ten atoms. Our DFT code is version 0.2.0, and VASP is version 6.6.1, in our patched build r10. PET-MAD gives forces in two ways, as the gradient of its energy and by a quicker direct prediction, which needn't agree with it. This cell was quenched with the gradient, and the glasses in the method's own check against measurements with the direct forces. The optical permittivity is from r²SCAN in VASP.", "check_against_measurements": {"summary": "This method failed its check, against internal photoemission from one group on 12 channels and photoemission from seven groups on silicon. Between channels, a change in the insulator's conduction edge over the channel's valence edge was 0.68 eV off (root mean square), where 0.5 was allowed and predicting no change gives 0.70. A change of insulator was 0.69 eV off for electrons, against 0.64, and 0.87 for holes, against 0.92. Without silica, both were about twice as far off as predicting no change. Against internal photoemission, the conduction edges of insulators other than silica lay 0.5 eV too low on silicon, on average, and 0.5 eV too high on germanium. Barriers for holes were 0.7 eV too high on average, and Al₂O₃'s and HfO₂'s on silicon 0.9 to 2.3 eV too high. Nine of the alloy channels weren't compared, SiGe among them. The channel's gap, which the barrier for electrons subtracts, is unchecked, as are the density, the permittivity and the bonds.", "properties": {}}, "caveats": ["By our own rule, a cell is partly crystallised if its cations' strongest Bragg peak is over half a perfect crystal's. Glassy ones have 0.15 to 0.4 of it, and some lie between.", "The hybrid's gaps of these glasses can miss those of real films by about 2 eV either way. Silica's is 9.9 eV against a measured 8.9 (Afanas'ev and Stesmans, 2000)."], "quench_ps": 13.8, "partly_crystallised": false, "density_g_cm3": 2.965, "optical_permittivity_zz": 2.701, "gap_ev": {"r2scan": 4.48, "hse06": 5.572, "dielectric_dependent_pbe0": 7.537, "dielectric_dependent_pbe0_with_vibrations": 7.232}, "cations": {"Al": {"anions_around": 4.444, "median_bond_angstrom": 1.805}, "B": {"anions_around": 3.2, "median_bond_angstrom": 1.405}}, "largest_force_left_ev_angstrom": 0.033, "structure_from_learned_potential": {"lattice_angstrom": [[11.155, 0.0, 0.0], [0.0, 11.155, 0.0], [0.0, 0.0, 11.155]], "sites_fractional": [["Al", 0.6587, 0.5951, 0.5574], ["O", 0.872, 0.7133, 0.5611], ["O", 0.6837, 0.7217, 0.946], ["O", 0.0898, 0.4105, 0.3721], ["Al", 0.134, 0.565, 0.0473], ["Al", 0.0027, 0.7157, 0.905], ["O", 0.7764, 0.8995, 0.8022], ["Al", 0.9693, 0.6406, 0.6676], ["Al", 0.2313, 0.1253, 0.8114], ["Al", 0.3086, 0.9908, 0.5721], ["Al", 0.4568, 0.8892, 0.1399], ["O", 0.488, 0.4109, 0.3481], ["O", 0.5149, 0.8252, 0.4322], ["O", 0.7008, 0.9408, 0.5803], ["O", 0.2566, 0.285, 0.7806], ["Al", 0.4247, 0.7331, 0.8716], ["Al", 0.6071, 0.6541, 0.0671], ["O", 0.7392, 0.2359, 0.4233], ["Al", 0.2083, 0.0066, 0.3251], ["Al", 0.1627, 0.7752, 0.4574], ["O", 0.5317, 0.8378, 0.8258], ["Al", 0.0721, 0.5446, 0.2913], ["O", 0.3339, 0.0287, 0.4221], ["O", 0.0065, 0.5036, 0.1441], ["O", 0.2049, 0.1677, 0.9805], ["O", 0.7357, 0.4639, 0.5746], ["O", 0.4653, 0.2194, 0.2963], ["B", 0.0224, 0.1552, 0.1922], ["O", 0.6736, 0.5006, 0.8235], ["O", 0.1507, 0.2996, 0.5418], ["B", 0.9587, 0.391, 0.639], ["O", 0.221, 0.8405, 0.3247], ["O", 0.2589, 0.4738, 0.9927], ["Al", 0.8306, 0.9655, 0.2906], ["O", 0.0181, 0.8415, 0.442], ["O", 0.9104, 0.3749, 0.7461], ["O", 0.7349, 0.5724, 0.1293], ["O", 0.0866, 0.717, 0.7401], ["O", 0.2609, 0.1112, 0.6525], ["Al", 0.9863, 0.9838, 0.5067], ["Al", 0.4227, 0.4632, 0.9769], ["O", 0.2826, 0.4571, 0.6089], ["O", 0.3416, 0.0157, 0.1953], ["Al", 0.7238, 0.6471, 0.813], ["Al", 0.9484, 0.423, 0.8955], ["Al", 0.9102, 0.884, 0.0596], ["B", 0.5902, 0.4162, 0.8174], ["Al", 0.0108, 0.1733, 0.932], ["Al", 0.5493, 0.2982, 0.1795], ["Al", 0.2889, 0.718, 0.2373], ["O", 0.5022, 0.5548, 0.563], ["O", 0.6076, 0.0763, 0.841], ["O", 0.1382, 0.1102, 0.2151], ["O", 0.5557, 0.972, 0.239], ["O", 0.3886, 0.6449, 0.3267], ["O", 0.976, 0.8797, 0.9133], ["Al", 0.4003, 0.5283, 0.6772], ["O", 0.9734, 0.1509, 0.0843], ["O", 0.7086, 0.3269, 0.2041], ["Al", 0.2827, 0.2775, 0.6191], ["Al", 0.4652, 0.0615, 0.334], ["O", 0.9503, 0.9283, 0.2035], ["O", 0.3547, 0.6635, 0.7432], ["O", 0.0299, 0.5543, 0.9198], ["O", 0.8784, 0.662, 0.795], ["Al", 0.7705, 0.3191, 0.5514], ["Al", 0.7982, 0.2241, 0.2799], ["O", 0.3997, 0.2755, 0.5002], ["Al", 0.2296, 0.0594, 0.0887], ["Al", 0.6152, 0.7687, 0.3295], ["O", 0.6785, 0.7061, 0.6714], ["O", 0.8547, 0.0337, 0.4335], ["O", 0.7692, 0.8236, 0.3386], ["O", 0.9314, 0.3128, 0.5425], ["Al", 0.153, 0.4666, 0.5151], ["O", 0.1519, 0.7185, 0.9897], ["Al", 0.2305, 0.3233, 0.934], ["O", 0.3952, 0.3032, 0.9751], ["Al", 0.6672, 0.8831, 0.9198], ["Al", 0.7247, 0.1762, 0.798], ["O", 0.334, 0.7898, 0.0977], ["B", 0.4471, 0.3043, 0.3945], ["B", 0.2282, 0.8203, 0.0025], ["O", 0.2932, 0.8287, 0.8749], ["O", 0.7319, 0.1901, 0.6403], ["Al", 0.2319, 0.7674, 0.7345], ["O", 0.752, 0.0859, 0.2249], ["Al", 0.4874, 0.5591, 0.4021], ["Al", 0.7193, 0.4228, 0.0791], ["O", 0.4715, 0.6215, 0.9768], ["Al", 0.7191, 0.0913, 0.5083], ["O", 0.9329, 0.6335, 0.3077], ["Al", 0.894, 0.7461, 0.407], ["O", 0.5716, 0.1755, 0.0722], ["O", 0.6109, 0.295, 0.8397], ["O", 0.0759, 0.077, 0.8186], ["O", 0.1781, 0.9277, 0.0339], ["Al", 0.0503, 0.2567, 0.4304], ["O", 0.4457, 0.9578, 0.6443], ["O", 0.561, 0.7533, 0.1793], ["Al", 0.7905, 0.8373, 0.657], ["O", 0.8254, 0.3855, 0.9799], ["O", 0.3842, 0.0845, 0.8624], ["O", 0.6383, 0.6246, 0.3985], ["O", 0.9348, 0.942, 0.6495], ["Al", 0.5537, 0.9283, 0.5341], ["O", 0.8642, 0.1301, 0.8588], ["O", 0.5532, 0.4304, 0.0782], ["O", 0.2314, 0.8467, 0.589], ["Al", 0.4839, 0.9841, 0.7959], ["O", 0.7604, 0.9423, 0.0415], ["O", 0.0972, 0.0769, 0.4412], ["Al", 0.4983, 0.1898, 0.9257], ["O", 0.9169, 0.7248, 0.0545], ["O", 0.0211, 0.4974, 0.6133], ["O", 0.0644, 0.3218, 0.9247], ["O", 0.9629, 0.2159, 0.2885], ["Al", 0.8888, 0.6098, 0.1529], ["O", 0.4687, 0.4519, 0.8044], ["Al", 0.6447, 0.034, 0.114], ["Al", 0.9317, 0.9861, 0.8038], ["O", 0.541, 0.9424, 0.0184], ["O", 0.1855, 0.6089, 0.1991], ["O", 0.1432, 0.6199, 0.4496], ["O", 0.5695, 0.0672, 0.4568]]}, "structure_after_r2scan": {"lattice_angstrom": [[11.183, 0.106, 0.031], [0.106, 11.175, -0.099], [0.031, -0.099, 11.064]], "sites_fractional": [["Al", 0.6576, 0.5934, 0.554], ["O", 0.8741, 0.7169, 0.5608], ["O", 0.6838, 0.7174, 0.9454], ["O", 0.0911, 0.4099, 0.3683], ["Al", 0.134, 0.5686, 0.0458], ["Al", 0.0036, 0.7156, 0.9027], ["O", 0.7764, 0.8979, 0.8048], ["Al", 0.9708, 0.6414, 0.6645], ["Al", 0.231, 0.1273, 0.8136], ["Al", 0.308, 0.9888, 0.5742], ["Al", 0.4568, 0.8893, 0.1394], ["O", 0.491, 0.4062, 0.3419], ["O", 0.5164, 0.8243, 0.4323], ["O", 0.7001, 0.9415, 0.5824], ["O", 0.2559, 0.2865, 0.7823], ["Al", 0.4257, 0.733, 0.8692], ["Al", 0.6064, 0.6499, 0.065], ["O", 0.7341, 0.2357, 0.4263], ["Al", 0.2079, 0.0058, 0.3256], ["Al", 0.1614, 0.7748, 0.4573], ["O", 0.5327, 0.8358, 0.8259], ["Al", 0.0726, 0.5442, 0.2898], ["O", 0.3324, 0.028, 0.4242], ["O", 0.009, 0.504, 0.1405], ["O", 0.2095, 0.1712, 0.9846], ["O", 0.7384, 0.4645, 0.5728], ["O", 0.4639, 0.2159, 0.2979], ["B", 0.021, 0.1545, 0.1937], ["O", 0.6729, 0.4995, 0.8203], ["O", 0.1539, 0.2996, 0.5379], ["B", 0.96, 0.3919, 0.6372], ["O", 0.2217, 0.8396, 0.326], ["O", 0.2594, 0.4764, 0.9931], ["Al", 0.8278, 0.9652, 0.2907], ["O", 0.0173, 0.8423, 0.4407], ["O", 0.9141, 0.3769, 0.7459], ["O", 0.7359, 0.5723, 0.1299], ["O", 0.0872, 0.7166, 0.7386], ["O", 0.2596, 0.1122, 0.6531], ["Al", 0.9847, 0.9856, 0.5072], ["Al", 0.4225, 0.4647, 0.9766], ["O", 0.2807, 0.4578, 0.6097], ["O", 0.3406, 0.0141, 0.1969], ["Al", 0.725, 0.6436, 0.8093], ["Al", 0.9509, 0.4253, 0.8964], ["Al", 0.9098, 0.8828, 0.0605], ["B", 0.5907, 0.4155, 0.816], ["Al", 0.0069, 0.1764, 0.9331], ["Al", 0.5478, 0.3041, 0.1854], ["Al", 0.2892, 0.7176, 0.2343], ["O", 0.5022, 0.5519, 0.5576], ["O", 0.6056, 0.0782, 0.8401], ["O", 0.1371, 0.1105, 0.2171], ["O", 0.5553, 0.9715, 0.2398], ["O", 0.3901, 0.6403, 0.319], ["O", 0.9765, 0.8794, 0.9138], ["Al", 0.4008, 0.5265, 0.6735], ["O", 0.9727, 0.1503, 0.085], ["O", 0.7087, 0.3276, 0.2055], ["Al", 0.2824, 0.278, 0.6205], ["Al", 0.4634, 0.0605, 0.3368], ["O", 0.9501, 0.9292, 0.2046], ["O", 0.3563, 0.664, 0.7395], ["O", 0.033, 0.5551, 0.9167], ["O", 0.8791, 0.6611, 0.7933], ["Al", 0.7718, 0.3181, 0.5546], ["Al", 0.7956, 0.2236, 0.2825], ["O", 0.4038, 0.2797, 0.5035], ["Al", 0.2307, 0.0608, 0.0891], ["Al", 0.6168, 0.7671, 0.3274], ["O", 0.6791, 0.7045, 0.6687], ["O", 0.8519, 0.0332, 0.4351], ["O", 0.7688, 0.8233, 0.3374], ["O", 0.9326, 0.3112, 0.541], ["Al", 0.1542, 0.4656, 0.5124], ["O", 0.1522, 0.7206, 0.9882], ["Al", 0.231, 0.3251, 0.9377], ["O", 0.3962, 0.3066, 0.9765], ["Al", 0.6678, 0.8779, 0.9221], ["Al", 0.7229, 0.1753, 0.801], ["O", 0.3347, 0.7902, 0.0961], ["B", 0.4486, 0.3022, 0.3951], ["B", 0.228, 0.8218, 0.0014], ["O", 0.2929, 0.8291, 0.8739], ["O", 0.7335, 0.1911, 0.6433], ["Al", 0.2316, 0.7668, 0.7338], ["O", 0.7492, 0.0863, 0.2269], ["Al", 0.4896, 0.5572, 0.3958], ["Al", 0.7201, 0.422, 0.0812], ["O", 0.4716, 0.6212, 0.9735], ["Al", 0.716, 0.0916, 0.5109], ["O", 0.9322, 0.6323, 0.3073], ["Al", 0.8948, 0.748, 0.4062], ["O", 0.5708, 0.1781, 0.0753], ["O", 0.6121, 0.296, 0.8435], ["O", 0.0767, 0.0776, 0.8223], ["O", 0.1779, 0.93, 0.0343], ["Al", 0.0512, 0.2563, 0.4291], ["O", 0.4446, 0.9562, 0.6465], ["O", 0.5609, 0.7535, 0.1772], ["Al", 0.7902, 0.8373, 0.6576], ["O", 0.8272, 0.3876, 0.9793], ["O", 0.384, 0.086, 0.8639], ["O", 0.6384, 0.622, 0.394], ["O", 0.9341, 0.9446, 0.6504], ["Al", 0.5542, 0.9276, 0.5358], ["O", 0.8625, 0.1303, 0.8612], ["O", 0.5542, 0.4344, 0.0793], ["O", 0.2304, 0.8468, 0.5896], ["Al", 0.4848, 0.9828, 0.7992], ["O", 0.7585, 0.9394, 0.0445], ["O", 0.0949, 0.0763, 0.4419], ["Al", 0.4979, 0.1902, 0.9284], ["O", 0.917, 0.724, 0.054], ["O", 0.0207, 0.497, 0.6097], ["O", 0.0644, 0.3219, 0.9284], ["O", 0.9596, 0.2155, 0.291], ["Al", 0.889, 0.6093, 0.1511], ["O", 0.4695, 0.4503, 0.8002], ["Al", 0.6419, 0.0352, 0.1158], ["Al", 0.9317, 0.986, 0.806], ["O", 0.5402, 0.9442, 0.0176], ["O", 0.1831, 0.6125, 0.1986], ["O", 0.143, 0.6197, 0.4497], ["O", 0.5671, 0.0666, 0.4605]]}, "run_times": ["r²SCAN and HSE06 on the channel's crystal in our DFT code (8 atoms): 26 s on 16 vCPUs (Intel Xeon).", "melt and quench of the insulator on the channel with PET-MAD, 10 runs (239 atoms): 519 to 1,408 s each on 16 vCPUs (AMD EPYC, Intel Xeon).", "r²SCAN relaxation of the stack in our DFT code, 10 runs (239 atoms): 69 to 215 s each on 16 vCPUs (AMD EPYC, Intel Xeon).", "melt, quench and vibrations of the glass with PET-MAD, on its energy's gradient, 6 runs (125 atoms): 2,302 to 2,763 s each on 4 vCPUs (Intel Xeon).", "r²SCAN relaxation of the glass in our DFT code, 6 runs (125 atoms): 139 to 656 s each on 16 vCPUs (AMD EPYC).", "levels of the glass in our DFT code, once with HSE06 and twice with dielectric-dependent PBE0, 6 runs (125 atoms): 129 to 188 s each on 16 vCPUs (AMD EPYC)."]}